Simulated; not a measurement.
{"formula": "HgTiTeO6", "space_group": "P-31c", "property": "spin–orbit splittings at the band edges", "method": {"name": "r²SCAN with spin–orbit coupling", "program": "dft", "known_error": "In our tests on 11 semiconductors with no atom heavier than tellurium, r²SCAN's split-off energies were typically 5% under the measured ones (in Carrier and Wei, arXiv:cond-mat/0403409), while its gaps are usually too narrow, and its spin splittings have had only one test against measurement (Sakano et al., arXiv:1205.3005)."}, "notes": ["The bands, and so the gap, were made self-consistent with spin–orbit coupling, with no atom moved.", "The crystal has an inversion, which with time reversal keeps every level twofold, so no band's spins are split.", "The remaining notes are on the crystal's structure and ground state.", "The gap in r²SCAN is typically 20 to 30% too narrow, by our tests."], "values": {"r²SCAN_gap_without_the_coupling_eV": 1.92, "r²SCAN_gap_with_the_coupling_eV": 1.87, "valence_top_at": "M", "conduction_bottom_at": "Γ", "valence_spin_splitting_meV": 0, "valence_spin_splitting_coefficient_α_eV_Å": 0, "conduction_spin_splitting_meV": 0, "conduction_spin_splitting_coefficient_α_eV_Å": 0}, "structure": {"cell": {"a": 5.197, "c": 9.795}, "sites": [["Hg", "2b", 0, 0, 0], ["Ti", "2c", "1/3", "2/3", 0.25], ["Te", "2d", "2/3", "1/3", 0.25], ["O", "12i", 0.0056, 0.3778, 0.6419]], "relaxed_in": "r²SCAN", "starting_structure": "a calculated one from the Alexandria database"}, "ground_state": {"method": "r²SCAN", "program": "dft", "energy_above_hull_meV_per_atom": 3, "magnetic_order": "none"}, "notes_on_the_results": {"notes": ["Without the coupling, neither edge is a threefold level that lies clear of the other bands, so no split-off energy is given."]}, "run_times": {"this_property": ["r²SCAN+SOC single point with band energies (18 atoms, 48 k-points, with a search for the band edges over many further k-points): 12 s on 16 vCPUs (AMD EPYC)."]}}